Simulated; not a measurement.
{"formula": "Co3RuIr4", "space_group": "P4/mmm", "property": "Bader charges", "method": {"name": "r²SCAN, with Bader's analysis of the density", "program": "our DFT code", "known_error": "In our tests on over 100 crystals, our DFT code's and VASP's mean charges of an element differed by 0.01 e in the median, and by about 0.3 e at most, in perchlorates, where our DFT code's match a calculation with all the electrons."}, "notes": ["Sites are numbered by element in the order of the structure's list, and are given only where an element's atoms differ by 0.05 e or more.", "A Bader charge is not an oxidation state: in a salt it's usually smaller, and in an alloy it also counts how the atoms share the space.", "Our own script averages the atoms' charges, and gives any maximum of the density on a bond between two like atoms of a non-metal or metalloid to those atoms.", "Electrons between the atoms, as in an electride, count as an atom's unless the density has a maximum there.", "The values leave out spin–orbit coupling.", "The remaining notes are on the crystal's structure and ground state.", "r²SCAN puts the magnetic metals Cr, Fe and Co too low in energy beside many of their compounds, so one that has been made can seem unstable, most of all where that element is among its competing phases.", "r²SCAN can give a metal moments that are too large, or that the real one lacks, and can choose the wrong order."], "structure": {"cell": {"a": 2.68, "c": 14.422}, "sites": [["Co", "1a", 0, 0, 0], ["Co", "2g", 0, 0, 0.2431], ["Ru", "1b", 0, 0, 0.5], ["Ir", "2h", 0.5, 0.5, 0.1223], ["Ir", "2h", 0.5, 0.5, 0.3693]], "relaxed_in": "r²SCAN", "starting_structure": "a calculated one from the Alexandria database"}, "values": {"mean_charges_e": {"Co": 0.46, "Ru": 0.3, "Ir": -0.42}, "charges_of_unlike_sites_e": {"Ir1": -0.47, "Ir2": -0.37}, "mean_basin_volumes_Å3": {"Co": 9.6, "Ru": 12.5, "Ir": 15.6}}, "ground_state": {"method": "r²SCAN", "program": "our DFT code", "energy_above_hull_meV_per_atom": 64, "magnetic_order": "ferrimagnetic"}, "run_times": {"this_property": ["Our DFT code, r²SCAN single point with Bader charges (8 atoms, 900 k-points, spin-polarised): 2.0 min on 4 vCPUs (AMD EPYC)."]}}